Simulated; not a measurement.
{"formula": "EuAl2Se2S2", "space_group": "Cccm", "property": "Bader charges", "method": {"name": "r²SCAN+rVV10, with Bader's analysis of the density", "program": "our DFT code", "known_error": "In our tests on over 100 crystals, our DFT code's and VASP's mean charges of an element differed by 0.01 e in the median, and by about 0.3 e at most, in perchlorates, where our DFT code's match a calculation with all the electrons."}, "notes": ["A Bader charge is not an oxidation state: in a salt it's usually smaller, and in an alloy it also counts how the atoms share the space.", "Our own script averages the atoms' charges, and gives any maximum of the density on a bond between two like atoms of a non-metal or metalloid to those atoms.", "The remaining notes are on the crystal's structure and ground state.", "r²SCAN can make the volume of a compound of divalent Eu 5% too small.", "r²SCAN puts europium's filled 4f states too high, so the real gap may be much wider than r²SCAN's.", "r²SCAN+rVV10 can choose the wrong magnetic order, or give one to a crystal that really has none."], "caution": "The crystal's structure or ground state is in some doubt; see the notes after the results.", "values": {"mean_charges_e": {"Eu": 1.52, "Al": 2.29, "Se": -1.49, "S": -1.56}, "mean_basin_volumes_Å3": {"Eu": 21.3, "Al": 5.5, "Se": 35.7, "S": 32.4}}, "structure": {"cell": {"a": 6.085, "b": 10.509, "c": 10.647}, "sites": [["Eu", "4a", 0, 0, 0.25], ["Al", "8l", 0.0076, 0.2621, 0], ["Se", "8k", 0.25, 0.25, 0.3303], ["S", "8l", 0.2302, 0.0871, 0]], "relaxed_in": "r²SCAN+rVV10", "starting_structure": "a calculated one, made by putting other elements into a structure from the Materials Project or the Crystallography Open Database and relaxing it with the learned potential PET-OMat"}, "ground_state": {"method": "r²SCAN+rVV10", "program": "our DFT code", "energy_above_hull_meV_per_atom": 6, "magnetic_order": "ferromagnetic", "kind_of_order_is_decided_in_this_method": false}, "notes_on_the_results": {"notes": ["The remaining notes are on the crystal's structure and ground state.", "The magnetic order is undecided, since the lowest states are too close to rank with confidence.", "The gap depends on the order: in r²SCAN+rVV10 and on the same k-points, another state, with opposed spins and no net moment, has a gap that is 0.19 eV wider."]}, "run_times": {"this_property": ["Our DFT code, r²SCAN+rVV10 single point with Bader charges (14 atoms, 120 k-points, spin-polarised): 41 s on 16 vCPUs (Intel Xeon)."]}}